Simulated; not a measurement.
{"material": "Si₀.₄₆₈₇₅Ge₀.₅₃₁₂₅/Si₀.₂₈₁₂₅Ge₀.₇₁₈₇₅ on Ge(001)", "family": "junctions of silicon, germanium and tin", "design": {"substrate": "Ge", "face": "001", "first": "Si0.46875Ge0.53125", "second": "Si0.28125Ge0.71875"}, "junction": "Si₀.₄₆₈₇₅Ge₀.₅₃₁₂₅/Si₀.₂₈₁₂₅Ge₀.₇₁₈₇₅ on Ge(001)", "substrate": "Ge", "face": "001", "method": "VASP. Each layer is strained to the substrate's lattice and relaxed in r²SCAN+rVV10. Its band edges are HSE06's, plus the shift that spin–orbit coupling gives the valence edge in r²SCAN. A superlattice of the two, relaxed in r²SCAN, lines them up. An alloy's conduction edge is the centre of its lowest unfolded valley. Its valence edge comes from the centre of its cell's three top levels, split again by the standard three-band formula, with its parents' calculated splitting under this strain and the cell's own strength of spin–orbit coupling.", "check_against_measurements": {"summary": "Against 19 measured junctions on (001), the barrier for holes missed by 0.10 eV on average, which passed narrowly. Most were measured by only one laboratory each, 17 have pure silicon as one side, and only three differ in tin, by up to 10%. The four barriers for electrons all join silicon to alloys with at most 35% germanium, so those in germanium-rich or tin alloys are unchecked, as are junctions of germanium with its tin alloys, the (110) face and the gaps.", "properties": {"barrier for holes": {"bar": "met", "least_change_taken_as_resolved": "0.2 eV"}, "barrier for electrons": {"bar": "missed, with only four measured junctions against the six needed, though those were 0.05 eV off on average", "least_change_taken_as_resolved": "0.2 eV"}}}, "limits": "The atoms are at rest and the interfaces abrupt. Each layer is taken as coherent and uniform, whether or not it could be grown so. This method's gaps are mostly too small, by up to about 0.3 eV in cubic III–V compounds, 0.5 in cubic II–VI ones and 0.9 in ZnO, so it can close a narrow gap that is really open. Against the centre of the top levels in cells of 256 atoms, in r²SCAN without spin–orbit coupling, an alloy's valence edge was mostly within 0.04 eV, but up to 0.12 too low in alloys of very unlike anions, whose highest, partly localised level lay up to 0.18 above it. The small cell also mixes the valleys, so the conduction edge can lie 0.3 eV above the cell's lowest level, and is then uncertain by about 0.1.", "definition": "A barrier is the step in energy that a carrier meets in passing from the first layer into the second, as the mean of the superlattice's two interfaces. For electrons it is the second layer's conduction edge less the first's, and for holes the first layer's valence edge less the second's.", "barriers_eV": {"HSE06": {"electrons": 0.194, "holes": -0.08}, "HSE06 with spin–orbit coupling": {"electrons": 0.194, "holes": -0.101}}, "alignment_as_calculated": "of type II, with electrons in the first layer and holes in the second, whose edges lie 0.58 eV apart, though its smaller barrier is near enough to zero for the method's error to change the type", "first_layer": {"material": "Si0.46875Ge0.53125", "cell": "one special quasirandom structure of 32 atoms", "unstrained_a_by_Vegards_law_A": 5.548, "mean_strain_in_plane_percent": 1.84, "strain_along_growth_axis_percent": -1.61, "mean_tensile_stress_in_plane_GPa": 3.1, "mean_bond_lengths_A": {"Ge–Ge": 2.459, "Si–Ge": 2.415, "Si–Si": 2.379}, "band_gap_eV": {"HSE06": 0.703, "HSE06 with spin–orbit coupling": 0.681}, "HSE06_valleys_above_conduction_edge_eV": {"Δ": [0.35, 0.35, 0.0], "X": [0.46, 0.46, 0.15], "L": [0.44, 0.45, 0.45, 0.46], "Γ": [1.3]}, "splitting_of_top_two_valence_bands_from_its_parents_under_this_strain_eV": 0.201, "small_cells_own_highest_level_above_the_valence_edge_eV": -0.004, "structure_before_relaxing": {"cell_A": [[7.99, 0.0, 0.0], [0.0, 7.99, 0.0], [0.0, 0.0, 10.908]], "symbols": ["Ge", "Ge", "Ge", "Ge", "Si", "Si", "Si", "Ge", "Ge", "Si", "Ge", "Ge", "Si", "Ge", "Ge", "Ge", "Ge", "Si", "Si", "Si", "Si", "Ge", "Si", "Si", "Ge", "Ge", "Ge", "Si", "Si", "Si", "Ge", "Si"], "positions_A": [[0.0, 0.0, 0.682], [1.998, 0.0, 2.045], [1.998, 1.998, 3.409], [0.0, 1.998, 4.772], [0.0, 0.0, 6.136], [1.998, 0.0, 7.499], [1.998, 1.998, 8.862], [0.0, 1.998, 10.226], [0.0, 3.995, 0.682], [1.998, 3.995, 2.045], [1.998, 5.993, 3.409], [0.0, 5.993, 4.772], [0.0, 3.995, 6.136], [1.998, 3.995, 7.499], [1.998, 5.993, 8.862], [0.0, 5.993, 10.226], [3.995, 0.0, 0.682], [5.993, 0.0, 2.045], [5.993, 1.998, 3.409], [3.995, 1.998, 4.772], [3.995, 0.0, 6.136], [5.993, 0.0, 7.499], [5.993, 1.998, 8.862], [3.995, 1.998, 10.226], [3.995, 3.995, 0.682], [5.993, 3.995, 2.045], [5.993, 5.993, 3.409], [3.995, 5.993, 4.772], [3.995, 3.995, 6.136], [5.993, 3.995, 7.499], [5.993, 5.993, 8.862], [3.995, 5.993, 10.226]]}, "structure_after_relaxing": {"cell_A": [[7.99, 0.0, 0.0], [0.0, 7.99, 0.0], [0.0, 0.0, 10.917]], "symbols": ["Ge", "Ge", "Ge", "Ge", "Si", "Si", "Si", "Ge", "Ge", "Si", "Ge", "Ge", "Si", "Ge", "Ge", "Ge", "Ge", "Si", "Si", "Si", "Si", "Ge", "Si", "Si", "Ge", "Ge", "Ge", "Si", "Si", "Si", "Ge", "Si"], "positions_A": [[-0.035, 0.014, 0.707], [2.014, 0.004, 2.053], [2.029, 2.028, 3.434], [-0.028, 1.997, 4.797], [0.025, 0.012, 6.174], [2.013, 0.031, 7.478], [2.028, 1.969, 8.846], [0.0, 1.998, 10.179], [0.027, 3.982, 0.706], [2.014, 3.99, 2.053], [2.029, 5.961, 3.435], [-0.001, 5.992, 4.835], [-0.032, 3.982, 6.174], [2.014, 3.964, 7.478], [2.029, 6.024, 8.848], [-0.004, 5.993, 10.233], [4.03, 0.012, 0.647], [5.975, 0.03, 2.073], [5.961, 1.968, 3.433], [4.021, 1.997, 4.795], [3.971, 0.011, 6.119], [5.978, 0.027, 7.485], [5.962, 2.026, 8.847], [3.995, 1.998, 10.18], [3.967, 3.984, 0.647], [5.975, 3.965, 2.074], [5.962, 6.024, 3.435], [3.996, 5.992, 4.828], [4.029, 3.983, 6.119], [5.978, 3.968, 7.485], [5.961, 5.962, 8.849], [3.999, 5.993, 10.229]]}}, "second_layer": {"material": "Si0.28125Ge0.71875", "cell": "one special quasirandom structure of 32 atoms", "unstrained_a_by_Vegards_law_A": 5.589, "mean_strain_in_plane_percent": 1.09, "strain_along_growth_axis_percent": -1.0, "mean_tensile_stress_in_plane_GPa": 1.8, "mean_bond_lengths_A": {"Ge–Ge": 2.452, "Si–Ge": 2.412, "Si–Si": 2.377}, "band_gap_eV": {"HSE06": 0.817, "HSE06 with spin–orbit coupling": 0.774}, "HSE06_valleys_above_conduction_edge_eV": {"Δ": [0.22, 0.21, 0.0], "X": [0.35, 0.33, 0.11], "L": [0.2, 0.21, 0.18, 0.19], "Γ": [0.74]}, "splitting_of_top_two_valence_bands_from_its_parents_under_this_strain_eV": 0.111, "small_cells_own_highest_level_above_the_valence_edge_eV": 0.004, "structure_before_relaxing": {"cell_A": [[7.99, 0.0, 0.0], [0.0, 7.99, 0.0], [0.0, 0.0, 11.065]], "symbols": ["Si", "Si", "Si", "Ge", "Ge", "Si", "Ge", "Ge", "Ge", "Ge", "Ge", "Si", "Ge", "Ge", "Ge", "Si", "Ge", "Si", "Ge", "Ge", "Ge", "Ge", "Ge", "Ge", "Si", "Ge", "Ge", "Ge", "Ge", "Ge", "Ge", "Si"], "positions_A": [[0.0, 0.0, 0.692], [1.998, 0.0, 2.075], [1.998, 1.998, 3.458], [0.0, 1.998, 4.841], [0.0, 0.0, 6.224], [1.998, 0.0, 7.607], [1.998, 1.998, 8.99], [0.0, 1.998, 10.373], [0.0, 3.995, 0.692], [1.998, 3.995, 2.075], [1.998, 5.993, 3.458], [0.0, 5.993, 4.841], [0.0, 3.995, 6.224], [1.998, 3.995, 7.607], [1.998, 5.993, 8.99], [0.0, 5.993, 10.373], [3.995, 0.0, 0.692], [5.993, 0.0, 2.075], [5.993, 1.998, 3.458], [3.995, 1.998, 4.841], [3.995, 0.0, 6.224], [5.993, 0.0, 7.607], [5.993, 1.998, 8.99], [3.995, 1.998, 10.373], [3.995, 3.995, 0.692], [5.993, 3.995, 2.075], [5.993, 5.993, 3.458], [3.995, 5.993, 4.841], [3.995, 3.995, 6.224], [5.993, 3.995, 7.607], [5.993, 5.993, 8.99], [3.995, 5.993, 10.373]]}, "structure_after_relaxing": {"cell_A": [[7.99, 0.0, 0.0], [0.0, 7.99, 0.0], [0.0, 0.0, 11.066]], "symbols": ["Si", "Si", "Si", "Ge", "Ge", "Si", "Ge", "Ge", "Ge", "Ge", "Ge", "Si", "Ge", "Ge", "Ge", "Si", "Ge", "Si", "Ge", "Ge", "Ge", "Ge", "Ge", "Ge", "Si", "Ge", "Ge", "Ge", "Ge", "Ge", "Ge", "Si"], "positions_A": [[0.003, -0.022, 0.719], [1.969, 0.013, 2.069], [1.996, 1.97, 3.413], [0.03, 1.988, 4.807], [0.031, -0.029, 6.226], [1.997, -0.013, 7.621], [1.993, 1.968, 8.979], [0.004, 1.96, 10.401], [0.01, 4.018, 0.669], [2.02, 3.979, 2.069], [1.97, 6.019, 3.446], [0.005, 6.0, 4.829], [0.005, 4.022, 6.189], [1.988, 4.009, 7.619], [1.998, 6.024, 9.033], [0.008, 6.029, 10.409], [3.992, -0.027, 0.725], [6.021, -0.011, 2.049], [5.993, 1.967, 3.418], [3.964, 1.979, 4.807], [3.964, -0.002, 6.249], [5.993, -0.009, 7.616], [5.997, 1.994, 9.002], [3.99, 2.014, 10.4], [3.986, 4.022, 0.677], [5.971, 4.008, 2.046], [6.021, 6.026, 3.452], [3.99, 6.009, 4.829], [3.99, 3.995, 6.211], [6.002, 4.005, 7.613], [5.993, 5.997, 9.056], [3.986, 5.98, 10.409]]}}, "superlattice_before_relaxing": {"cell_A": [[7.99, 0.0, 0.0], [0.0, 7.99, 0.0], [0.0, 0.0, 32.975]], "symbols": ["Ge", "Ge", "Ge", "Ge", "Si", "Si", "Si", "Ge", "Ge", "Si", "Ge", "Ge", "Si", "Ge", "Ge", "Ge", "Ge", "Si", "Si", "Si", "Si", "Ge", "Si", "Si", "Ge", "Ge", "Ge", "Si", "Si", "Si", "Ge", "Si", "Ge", "Ge", "Ge", "Ge", "Ge", "Si", "Ge", "Ge", "Ge", "Si", "Si", "Si", "Ge", "Ge", "Ge", "Si", "Si", "Si", "Si", "Ge", "Ge", "Si", "Ge", "Ge", "Ge", "Ge", "Ge", "Si", "Ge", "Ge", "Ge", "Si", "Ge", "Si", "Ge", "Ge", "Ge", "Ge", "Ge", "Ge", "Si", "Ge", "Ge", "Ge", "Ge", "Ge", "Ge", "Si", "Si", "Si", "Si", "Ge", "Ge", "Ge", "Ge", "Si", "Ge", "Si", "Ge", "Ge", "Si", "Ge", "Ge", "Ge"], "positions_A": [[7.956, 0.014, 0.707], [2.014, 0.004, 2.053], [2.029, 2.028, 3.434], [7.963, 1.997, 4.797], [0.025, 0.012, 6.174], [2.013, 0.031, 7.478], [2.028, 1.969, 8.846], [0.0, 1.998, 10.179], [0.027, 3.982, 0.706], [2.014, 3.99, 2.053], [2.029, 5.961, 3.435], [7.99, 5.992, 4.835], [7.958, 3.982, 6.174], [2.014, 3.964, 7.478], [2.029, 6.024, 8.848], [7.987, 5.993, 10.233], [4.03, 0.012, 0.647], [5.975, 0.03, 2.073], [5.961, 1.968, 3.433], [4.021, 1.997, 4.795], [3.971, 0.011, 6.119], [5.978, 0.027, 7.485], [5.962, 2.026, 8.847], [3.995, 1.998, 10.18], [3.967, 3.984, 0.647], [5.975, 3.965, 2.074], [5.962, 6.024, 3.435], [3.996, 5.992, 4.828], [4.029, 3.983, 6.119], [5.978, 3.968, 7.485], [5.961, 5.962, 8.849], [3.999, 5.993, 10.229], [7.956, 0.014, 11.624], [2.014, 0.004, 12.97], [2.029, 2.028, 14.351], [7.963, 1.997, 15.715], [0.027, 3.982, 11.624], [2.014, 3.99, 12.97], [2.029, 5.961, 14.353], [7.99, 5.992, 15.752], [4.03, 0.012, 11.564], [5.975, 0.03, 12.991], [5.961, 1.968, 14.35], [4.021, 1.997, 15.713], [3.967, 3.984, 11.564], [5.975, 3.965, 12.992], [5.962, 6.024, 14.353], [3.996, 5.992, 15.746], [0.003, 7.968, 17.095], [1.969, 0.013, 18.445], [1.996, 1.97, 19.79], [0.03, 1.988, 21.183], [0.031, 7.961, 22.602], [1.997, 7.978, 23.997], [1.993, 1.968, 25.355], [0.004, 1.96, 26.777], [0.01, 4.018, 17.045], [2.02, 3.979, 18.445], [1.97, 6.019, 19.822], [0.005, 6.0, 21.205], [0.005, 4.022, 22.565], [1.988, 4.009, 23.995], [1.998, 6.024, 25.409], [0.008, 6.029, 26.785], [3.992, 7.964, 17.101], [6.021, 7.98, 18.425], [5.993, 1.967, 19.794], [3.964, 1.979, 21.183], [3.964, 7.988, 22.625], [5.993, 7.981, 23.992], [5.997, 1.994, 25.378], [3.99, 2.014, 26.776], [3.986, 4.022, 17.053], [5.971, 4.008, 18.422], [6.021, 6.026, 19.828], [3.99, 6.009, 21.205], [3.99, 3.995, 22.587], [6.002, 4.005, 23.989], [5.993, 5.997, 25.432], [3.986, 5.98, 26.785], [0.003, 7.968, 28.161], [1.969, 0.013, 29.511], [1.996, 1.97, 30.856], [0.03, 1.988, 32.249], [0.01, 4.018, 28.111], [2.02, 3.979, 29.511], [1.97, 6.019, 30.888], [0.005, 6.0, 32.271], [3.992, 7.964, 28.167], [6.021, 7.98, 29.491], [5.993, 1.967, 30.86], [3.964, 1.979, 32.249], [3.986, 4.022, 28.119], [5.971, 4.008, 29.489], [6.021, 6.026, 30.894], [3.99, 6.009, 32.271]]}, "superlattice_after_relaxing": {"cell_A": [[7.99, 0.0, 0.0], [0.0, 7.99, 0.0], [0.0, 0.0, 32.975]], "symbols": ["Ge", "Ge", "Ge", "Ge", "Si", "Si", "Si", "Ge", "Ge", "Si", "Ge", "Ge", "Si", "Ge", "Ge", "Ge", "Ge", "Si", "Si", "Si", "Si", "Ge", "Si", "Si", "Ge", "Ge", "Ge", "Si", "Si", "Si", "Ge", "Si", "Ge", "Ge", "Ge", "Ge", "Ge", "Si", "Ge", "Ge", "Ge", "Si", "Si", "Si", "Ge", "Ge", "Ge", "Si", "Si", "Si", "Si", "Ge", "Ge", "Si", "Ge", "Ge", "Ge", "Ge", "Ge", "Si", "Ge", "Ge", "Ge", "Si", "Ge", "Si", "Ge", "Ge", "Ge", "Ge", "Ge", "Ge", "Si", "Ge", "Ge", "Ge", "Ge", "Ge", "Ge", "Si", "Si", "Si", "Si", "Ge", "Ge", "Ge", "Ge", "Si", "Ge", "Si", "Ge", "Ge", "Si", "Ge", "Ge", "Ge"], "positions_A": [[7.963, -0.018, 0.685], [1.997, -0.005, 2.074], [2.017, 2.033, 3.432], [7.963, 1.999, 4.809], [0.025, 0.012, 6.177], [2.015, 0.032, 7.475], [2.029, 1.969, 8.84], [-0.0, 1.997, 10.173], [0.024, 4.013, 0.676], [2.002, 3.999, 2.049], [2.023, 5.956, 3.452], [7.987, 5.989, 4.846], [7.957, 3.982, 6.181], [2.014, 3.964, 7.476], [2.029, 6.024, 8.844], [7.986, 5.994, 10.23], [4.022, 0.012, 0.705], [5.993, 0.028, 2.079], [5.974, 1.969, 3.434], [4.021, 1.998, 4.784], [3.971, 0.013, 6.113], [5.976, 0.028, 7.482], [5.962, 2.027, 8.842], [3.995, 2.001, 10.171], [3.969, 3.984, 0.67], [5.986, 3.966, 2.073], [5.967, 6.023, 3.44], [3.999, 5.991, 4.829], [4.031, 3.981, 6.116], [5.977, 3.967, 7.483], [5.96, 5.96, 8.845], [3.999, 5.99, 10.223], [7.952, 0.016, 11.622], [2.024, 0.008, 12.952], [2.035, 2.018, 14.351], [7.96, 1.96, 15.697], [0.028, 3.98, 11.619], [2.012, 3.987, 12.972], [2.033, 5.972, 14.337], [7.995, 6.028, 15.724], [4.033, 0.013, 11.546], [5.964, 0.031, 12.985], [5.954, 1.968, 14.348], [4.023, 2.014, 15.722], [3.965, 3.983, 11.562], [5.977, 3.964, 12.986], [5.957, 6.024, 14.346], [3.991, 5.975, 15.736], [0.005, 8.0, 17.113], [1.975, 0.029, 18.446], [2.002, 1.971, 19.801], [0.032, 1.987, 21.189], [0.034, 7.958, 22.602], [1.996, 7.976, 24.001], [1.992, 1.966, 25.356], [0.006, 1.96, 26.78], [-0.009, 3.984, 17.072], [2.027, 3.963, 18.435], [1.973, 6.018, 19.805], [0.009, 6.001, 21.197], [0.006, 4.026, 22.564], [1.988, 4.011, 23.999], [1.997, 6.027, 25.413], [0.01, 6.031, 26.786], [3.99, 7.992, 17.086], [6.016, 7.987, 18.426], [5.988, 1.961, 19.812], [3.962, 1.977, 21.198], [3.961, 7.984, 22.632], [5.994, 7.978, 23.995], [5.997, 1.995, 25.38], [3.988, 2.013, 26.78], [4.004, 3.992, 17.045], [5.963, 3.999, 18.447], [6.017, 6.031, 19.829], [3.986, 6.01, 21.205], [3.99, 3.998, 22.592], [6.003, 4.008, 23.991], [5.993, 5.997, 25.438], [3.985, 5.982, 26.788], [0.003, 7.966, 28.162], [1.965, 0.01, 29.512], [1.994, 1.964, 30.851], [0.027, 1.995, 32.241], [0.016, 4.021, 28.109], [2.02, 3.984, 29.522], [1.968, 6.028, 30.907], [-0.006, 5.996, 32.286], [3.992, 7.962, 28.174], [6.025, 7.978, 29.495], [5.997, 1.979, 30.844], [3.969, 1.98, 32.228], [3.981, 4.025, 28.119], [5.972, 4.011, 29.471], [6.024, 6.015, 30.889], [4.003, 6.009, 32.275]]}, "run_times": ["r²SCAN+rVV10 relaxation of a strained layer in VASP, 2 runs (32 atoms): 1,231 to 1,591 s each on 16 vCPUs (AMD EPYC).", "r²SCAN and HSE06 levels of a strained layer in VASP, 2 runs (32 atoms): 1,448 to 1,991 s each on 16 vCPUs (AMD EPYC).", "r²SCAN levels of a strained layer, without and with spin–orbit coupling, in VASP, 2 runs (32 atoms): 549 to 565 s each on 16 vCPUs (AMD EPYC, Intel Xeon).", "r²SCAN relaxation of the superlattice in VASP (96 atoms): 989 s on 60 vCPUs (Intel Xeon)."]}